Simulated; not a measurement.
{"formula": "SrAgSn3", "space_group": "Cmcm", "property": "relaxed structure and formation energy", "method": {"name": "r²SCAN", "program": "dft", "known_error": "On alloys and other crystals with few anions or none in our tests, it missed measured formation enthalpies by 0.05 eV per atom and volumes by 1.5% on average. Its competing phases and elements may have used any of our builds. Put on one zero, their energies agreed within 0.13 meV per atom in nine of ten, but about one magnetic run in fifty ended in another state."}, "notes": ["A learned potential took the relaxation's first steps, and DFT finished it. No distortion of lower symmetry was looked for, except any that an order of spins or orbitals brings, so the crystal may be unstable against one.", "The values with spin–orbit coupling rest on a further run, with no atom moved. All the others leave it out.", "The hull is built from a list of measured and predicted phases of these elements, in the same method. Most of those were relaxed by a learned potential and then loosely by DFT, which in a few left the potential's cell as it was.", "In our tests the cohesive energies of 22 transition metals missed by 0.4 eV per atom on average, and a compound carries its elements' errors in proportion.", "The states at the Fermi level are averaged over about 0.1 eV.", "A label such as Sn1 counts that element's sites, in the structure's order.", "The formation energy is relative to fcc Sr (ferromagnetic in r²SCAN, unlike the real metal; the moments lower that metal by about 8 meV per Sr atom), fcc Ag and grey Sn.", "r²SCAN puts grey tin, the reference for Sn, about 0.1 eV per atom too far below white tin, the metal (against the real difference in Mehl et al., arXiv:2010.07168). So a metal's formation energy can be about 0.1 eV too high for each Sn atom, as our fit to measured intermetallics also finds, with a wide scatter. That changes its energy above the hull only where elemental Sn is a competing phase."], "structure": {"cell": {"a": 7.071, "b": 11.53, "c": 6.941}, "sites": [["Sr", "4c", 0, 0.2351, 0.25], ["Ag", "4c", 0, 0.6348, 0.25], ["Sn", "4c", 0, 0.8673, 0.25], ["Sn", "8e", 0.2711, 0, 0]], "relaxed_in": "r²SCAN", "before_relaxation": {"source": "a calculated one from the Alexandria database", "space_group": "Cmcm", "cell": {"a": 7.146, "b": 11.744, "c": 6.891}, "sites": [["Sr", "4c", 0, 0.2359, 0.25], ["Ag", "4c", 0, 0.6373, 0.25], ["Sn", "4c", 0, 0.8672, 0.25], ["Sn", "8e", 0.2715, 0, 0]]}}, "values": {"formation_energy_eV_per_atom": -0.317, "energy_above_hull_meV_per_atom": 54, "cohesive_energy_eV_per_atom": 3.21, "band_gap_eV": 0.0, "states_at_fermi_level_per_eV_per_atom": 0.3, "unenhanced_sommerfeld_coefficient_mJ_per_K2_per_mol_of_atoms": 0.7, "density_g_per_cm3": 6.47, "volume_Å3_per_atom": 28.29, "magnetic_order": "none", "formation_energy_with_spin_orbit_eV_per_atom": -0.317, "band_gap_with_spin_orbit_eV": 0.0, "states_at_fermi_level_with_spin_orbit_per_eV_per_atom": 0.29, "dimensions_of_bonding": 3, "is_polar": false, "nearest_neighbours_Å": {"Ag–Sn": 2.68, "Sr–Sn": 3.67}, "neighbours": {"Sr": "12 Sn at 3.67 to 3.87 Å and 4 Ag (2 at 3.72 and 2 at 3.78 Å) [1 more Sn at 4.24 Å]", "Ag": "5 Sn (1 at 2.68 and 4 at 2.84 Å) and 4 Sr (2 at 3.72 and 2 at 3.78 Å)", "Sn1": "1 Ag at 2.68 Å, 4 Sn at 3.00 Å and 4 Sr (2 at 3.67 and 2 at 3.85 Å) [1 more Sr at 4.24 Å]", "Sn2": "2 Ag at 2.84 Å, 6 Sn at 3.00 to 3.83 Å and 4 Sr (2 at 3.75 and 2 at 3.87 Å) [distorted cuboctahedron]"}, "lowest_mixture_of_other_formulas": [{"formula": "SrAg2Sn2", "space_group": "I4/mmm", "share_of_atoms": 0.5, "formation_energy_eV_per_atom": -0.381, "structure_is_from": "the Materials Project"}, {"formula": "SrSn2", "space_group": "P6_3mc", "share_of_atoms": 0.3, "formation_energy_eV_per_atom": -0.604, "structure_is_by_analogy": true}, {"formula": "Sn", "share_of_atoms": 0.2}], "energy_above_that_mixture_meV_per_atom": 54}, "notes_on_the_results": {"notes": ["Another structure of this formula, one from OQMD in space group I4mm, lies 11 meV per atom below the crystal. That structure has a formation energy of −0.328 eV per atom and 28.3 Å³ per atom, and is listed with 5 atoms in its primitive cell. On its own mesh of k-points, that structure's gap is zero in r²SCAN.", "No moments survive from a start with parallel spins.", "Its electrons could fill whole bands, but these overlap the next by at least 1.62 eV."]}, "run_times": {"relaxation_and_ground_state": ["The learned potential PET-MAD, first guess at the structure, which DFT may not use (10 atoms): 11 s on 4 vCPUs (Intel Xeon).", "r²SCAN single point, 4 runs (10 atoms): from 12 s (135 k-points, light settings) to 33 s (300 k-points) on 4 vCPUs (Intel Xeon), summing to 87 s.", "r²SCAN relaxation, 2 runs (10 atoms, 5 steps): 10 s (160 k-points) and 14 s (300 k-points) on 16 vCPUs (AMD EPYC).", "r²SCAN single point with band energies (10 atoms, 180 k-points, bands at 154 k-points): 14 s on 16 vCPUs (AMD EPYC).", "r²SCAN single point with density of states (10 atoms, 105 k-points, 840-point k-mesh for the density of states): 13 s on 16 vCPUs (AMD EPYC).", "r²SCAN+SOC single point with density of states (10 atoms, 105 k-points, 840-point k-mesh for the density of states): 45 s on 16 vCPUs (AMD EPYC).", "Together these used 32 vCPU-minutes."]}}